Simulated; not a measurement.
{"formula": "Sr3In2P4", "space_group": "Pnnm", "property": "point defect", "of": {"defect": "interstitial In"}, "method": {"name": "HSE06 supercell at one k-point, with the atoms held where r²SCAN+rVV10 left them after a search in PBEsol, and corrected for its size", "program": "VASP 6.6.1, with our DFT code for the band gap and the permittivities, and pydefect 0.10.1 for the correction"}, "notes": ["Charges from +3 to −1 were calculated, in a supercell of 72 atoms whose images lie 11.0 Å apart. There, at one mean-value k-point, away from Γ, VASP relaxed 13 defect structures with PBEsol, and then, with r²SCAN+rVV10, the best at each charge that the defect held. A relaxation stops, often at its first step in the second functional, once it is predicted to gain under 4 meV more in the first or 8 meV in the second, and that gain is counted. One that runs out of steps may have up to 50 meV left. The size correction (after Kumagai and Oba) uses a static permittivity of 14.8 to 17.5 by axis.", "Each charge's spin was chosen at a k-point that splits degenerate levels, and in PBEsol unless another came close there, so a higher one may be the true one. Only its likeliest places were calculated, so a lower one may have been missed. Only the nearest neighbours are listed, so longer bonds may be left out."], "caution": "Some of these results are doubtful; see the notes after them.", "values": {"host_band_gap_eV": 1.33, "stable_charges": [3, 2, 1, 0], "transition_levels": [{"charges": "+3/+2", "above_valence_band_eV": 0.61, "below_conduction_band_eV": 0.72}, {"charges": "+2/+1", "above_valence_band_eV": 0.61, "below_conduction_band_eV": 0.72}, {"charges": "+1/0", "above_valence_band_eV": 1.32, "below_conduction_band_eV": 0.01, "kind": "shallow donor"}]}, "structure": {"cell": {"a": 6.849, "b": 16.289, "c": 4.297}, "sites": [["Sr", "2a", 0, 0, 0], ["Sr", "4g", 0.2883, 0.1985, 0], ["In", "4g", 0.1341, 0.4146, 0], ["P", "4g", 0.2388, 0.5676, 0], ["P", "4g", 0.2453, 0.8339, 0]], "relaxed_in": "r²SCAN+rVV10", "starting_structure": "a calculated one from the Materials Project"}, "ground_state": {"method": "r²SCAN+rVV10", "program": "our DFT code", "energy_above_hull_meV_per_atom": 0, "magnetic_order": "none"}, "notes_on_the_results": {"notes": ["VASP then ran HSE06 on five of the defect's structures and on the perfect cell, with the atoms held. Those are the states that were stable in r²SCAN or might become so, and the hybrid hasn't tested any other charge. The valence-band top is the perfect cell's highest level, moved by r²SCAN's step from its k-point to the true top, and the gap of 1.3 eV is HSE06's by our DFT code.", "As the Fermi level rises through the gap, the defect's charge goes from +3 to +2, then +1, then 0. (+3/+2) lies 0.61 eV above the valence-band top and 0.72 eV below the conduction-band bottom. (+2/+1) lies 0.61 eV above the valence-band top and 0.72 eV below the conduction-band bottom. (+1/0) is shallow: no deeper state of its electron was found, and a hydrogen-like model with a calculated band mass of 0.2 free-electron masses binds it by roughly 0.011 eV. No negative state was found to be stable in the gap.", "Counting from the valence-band top, the study from r²SCAN+rVV10's energies, in the same gap, has (+3/+2) at 0.49 eV; (+2/+1) at 0.69 eV; (+1/0) shallow, about 0.011 eV from the conduction-band bottom by a hydrogen-like model. That study's energy at a charge of +2 isn't plain r²SCAN's, whose self-interaction tends to spread a carrier. The trapped electron's energy is taken from its orbital, as calculated in the same structure without that carrier. Not all of that study's levels are settled.", "At a charge of +3, it has 4 P at 2.54 to 2.71 Å. At a charge of +2, with one unpaired electron and 43% of the atoms' spin on one In and one P, it has 4 P at 2.58 to 2.89 Å and 1 Sr at 3.09 Å. At a charge of +1, it has 6 P at 2.93 to 3.10 Å, 4 In at 3.01 Å and 4 Sr at 3.40 to 3.57 Å.", "With self-interaction taken out, the study in r²SCAN traps an electron 0.84 eV from the conduction-band bottom, at a charge of +2. Methods can differ by half an eV or more on such a carrier, even on one structure.", "A shallow level's depth isn't the hybrid's own, since the model takes its mass and permittivity from the study in r²SCAN. The charge +2 is stable by only 0.01 eV, which is within this method's error, so it may not be stable at all.", "The remaining notes are on the crystal's structure and ground state.", "Learned potentials relaxed some other structures of this formula and put them higher, and DFT didn't calculate them, so one may still be lower.", "At its size, the gap in r²SCAN+rVV10 is typically 20 to 40% too narrow, by our tests, and can be under half the real one."], "on_the_method": {"known_error": "This sort of defect wasn't checked systematically, but donors' levels deeper than 0.1 eV were 0.3 eV from measured ones on average, and anion vacancies' 0.5 eV."}}, "run_times": {"this_property": ["Our DFT code, r²SCAN single point, 2 runs (18 atoms): 14 s (24 k-points) and 25 s (84 k-points) on 4 vCPUs (AMD EPYC).", "Our DFT code, r²SCAN single point with band energies (18 atoms, 24 k-points, bands at 44 k-points): 10 s on 16 vCPUs (AMD EPYC).", "Our DFT code, r²SCAN single point with band energies (18 atoms, 24 k-points, bands at 4 k-points): 10 s on 4 vCPUs (AMD EPYC).", "Our DFT code, HSE06 single point (18 atoms, 30 k-points): 86 s on 32 vCPUs (AMD EPYC).", "Our DFT code, r²SCAN single point with band energies (18 atoms, 64 k-points, bands at 4 k-points): 21 s on 4 vCPUs (AMD EPYC).", "Our DFT code, r²SCAN DFPT Γ-point phonons, permittivity and Born charges with their ground state (18 atoms, 48 k-points, 234-point k-mesh for the density and further k-points of its own for the field's response): 3.0 min on 16 vCPUs (AMD EPYC).", "pydefect, finite-size charge corrections, 27 runs: 2 to 4 s each on 4 vCPUs (AMD EPYC), summing to 66 s.", "Its runs, timed or not, include those on the perfect crystal, and the semilocal search for the defect's structures."]}}